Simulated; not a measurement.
{"formula": "NaYP4O12", "space_group": "P2_1/c", "property": "Bader charges", "method": {"name": "r²SCAN, with Bader's analysis of the density", "program": "our DFT code", "known_error": "In our tests on over 100 crystals, our DFT code's and VASP's mean charges of an element differed by 0.01 e in the median, and by about 0.3 e at most, in perchlorates, where our DFT code's match a calculation with all the electrons."}, "notes": ["Sites are numbered by element in the order of the structure's list, and are given only where an element's atoms differ by 0.05 e or more.", "A Bader charge is not an oxidation state: in a salt it's usually smaller, and in an alloy it also counts how the atoms share the space.", "Our own script averages the atoms' charges, and gives any maximum of the density on a bond between two like atoms of a non-metal or metalloid to those atoms.", "The remaining notes are on the crystal's structure and ground state.", "The gap in r²SCAN is typically 20 to 30% too narrow, by our tests."], "structure": {"cell": {"a": 7.164, "b": 13.016, "c": 12.008, "beta": 125.96}, "sites": [["Na", "4e", 0.0617, 0.2226, 0.0621], ["Y", "4e", 0.4633, 0.2188, 0.9765], ["P", "4e", 0.0054, 0.6029, 0.2563], ["P", "4e", 0.1126, 0.6153, 0.7366], ["P", "4e", 0.3445, 0.6289, 0.1968], ["P", "4e", 0.4323, 0.0912, 0.7011], ["O", "4e", 0.0741, 0.5127, 0.7913], ["O", "4e", 0.0941, 0.6272, 0.1648], ["O", "4e", 0.0995, 0.1488, 0.8974], ["O", "4e", 0.1927, 0.6102, 0.4069], ["O", "4e", 0.2049, 0.167, 0.2965], ["O", "4e", 0.2213, 0.6891, 0.8528], ["O", "4e", 0.2926, 0.5808, 0.706], ["O", "4e", 0.3308, 0.7122, 0.1071], ["O", "4e", 0.346, 0.1631, 0.5839], ["O", "4e", 0.3524, 0.5216, 0.1353], ["O", "4e", 0.3647, 0.111, 0.7952], ["O", "4e", 0.4758, 0.1328, 0.1521]], "relaxed_in": "r²SCAN", "starting_structure": "a calculated one from the Materials Project"}, "values": {"mean_charges_e": {"Na": 0.91, "Y": 2.42, "P": 3.88, "O": -1.57}, "charges_of_unlike_sites_e": {"O1": -1.61, "O2": -1.61, "O3": -1.55, "O4": -1.55, "O5": -1.56, "O6": -1.56, "O7": -1.61, "O8": -1.56, "O9": -1.56, "O10": -1.6, "O11": -1.55, "O12": -1.55}, "mean_basin_volumes_Å3": {"Na": 8.9, "Y": 12.3, "P": 2.8, "O": 15.8}}, "ground_state": {"method": "r²SCAN", "program": "our DFT code", "energy_above_hull_meV_per_atom": 0, "magnetic_order": "none"}, "notes_on_the_results": {"notes": ["The basins leave out 2% of the cell, where the density is under 0.001 electrons per bohr³."]}, "run_times": {"this_property": ["Our DFT code, r²SCAN single point with Bader charges (72 atoms, 54 k-points): 71 s on 16 vCPUs (AMD EPYC)."]}}